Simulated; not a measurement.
{"formula": "Co3Pt5", "space_group": "Cmmm", "property": "Raman spectrum", "method": {"name": "harmonic modes at Γ, from force constants by displacements in r²SCAN", "program": "The DFT code, with our own scripts for the modes and their symmetries", "known_error": "In our tests on 8 metals, half of 23 measured Raman lines were met within 2.1%, but three were 13 to 15% off."}, "notes": ["The lines' areas aren't calculated.", "Scattering by magnons is left out.", "The k-points can move a metal's low modes far: in our tests a denser mesh raised one by half in one metal, and made a large imaginary one real in another.", "The values leave out spin–orbit coupling.", "The remaining notes are on the crystal's structure and ground state.", "r²SCAN puts the magnetic metals Cr, Fe and Co too low in energy beside many of their compounds, so one that has been made can seem unstable, most of all where that element is among its competing phases.", "r²SCAN can give a metal moments that are too large, or that the real one lacks, and can choose the wrong order."], "caution": "Some of these results are doubtful; see the notes after them.", "structure": {"cell": {"a": 7.619, "b": 7.713, "c": 3.814}, "sites": [["Co", "2a", 0, 0, 0], ["Co", "4j", 0, 0.25, 0.5], ["Pt", "2b", 0.5, 0, 0], ["Pt", "4e", 0.25, 0.25, 0], ["Pt", "4h", 0.2369, 0, 0.5]], "relaxed_in": "r²SCAN", "starting_structure": "a calculated one, made by putting other elements into a structure from the Materials Project or the Crystallography Open Database and relaxing it with the learned potential PET-OMat"}, "values": {"lines_allowed_by_symmetry": 6, "strongest_line_cm-1": null, "strongest_line_percent_of_area": null, "strongest_line_efficiency_1e-9_per_cm_per_sr": null, "total_efficiency_1e-9_per_cm_per_sr": null, "lines": [{"frequency_cm-1": 99, "symmetry": "Ag", "kinetic_energy_and_motion": "Pt 84%, Co 16%"}, {"frequency_cm-1": 126, "symmetry": "B1g", "kinetic_energy_and_motion": "Pt 87%"}, {"frequency_cm-1": 137, "symmetry": "B2g", "kinetic_energy_and_motion": "Pt 100%"}, {"frequency_cm-1": 176, "symmetry": "B3g", "kinetic_energy_and_motion": "Co 100%"}, {"frequency_cm-1": 184, "symmetry": "Ag", "kinetic_energy_and_motion": "Co 84%, Pt 16%"}, {"frequency_cm-1": 211, "symmetry": "B1g", "kinetic_energy_and_motion": "Co 87%"}], "optical_modes_by_where_symmetry_allows_them": {"Raman": "2Ag + 2B1g + B2g + B3g", "infrared": "4B1u + 5B2u + 5B3u", "neither Raman nor infrared": "Au"}}, "ground_state": {"method": "r²SCAN", "program": "dft", "energy_above_hull_meV_per_atom": 16, "magnetic_order": "ferromagnetic"}, "notes_on_the_results": {"notes": ["In r²SCAN the crystal has no gap, so any laser would be in resonance.", "A separate calculation of its harmonic spectrum, by frozen waves, found no imaginary mode at its own wavevectors.", "The remaining notes are on the crystal's structure and ground state.", "Another structure of this formula, one from Alexandria in space group P4/mmm, lies 16 meV per atom below the crystal.", "Spin–orbit coupling takes the ground state's density of states at the Fermi level from 0.62 to 0.81 per eV per atom. So large a change may come from a sharp peak, and is then unreliable."]}, "run_times": {"this_property": ["r²SCAN finite-difference Γ-point phonons with their ground state (8 atoms, 800 k-points, spin-polarised): 8.2 min on 16 vCPUs (AMD EPYC)."]}}